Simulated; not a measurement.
{"material": "amorphous Si₂₉B₂₇Al₂₅Ge₁₉ oxide", "nominal_atomic_percent": {"Al": 9.12, "B": 9.85, "Ge": 6.93, "O": 63.5, "Si": 10.58}, "how_its_cells_were_made": "The learned potential PET-MAD-S 1.6 cooled 6 melts of about 100 atoms (starting temperature 4000 to 4500 K) at 110 to 120 K/ps, with its pressure corrected to DFT's, to 45% of their starting temperature, and then to 300 K in a few ps. VASP, in r²SCAN+rVV10 without spin, then relaxed each glass's atoms and volume at 0 K. Springs kept the hot anions from pairing. So fast a quench leaves more disorder than a real glass has, and the composition may really crystallise or unmix.", "cell": "Number 4 of 4. One cell's values scatter about the glass's.", "atoms_in_the_cell": {"Al": 9, "B": 9, "Ge": 7, "O": 63, "Si": 11}, "structure": {"method": "A learned potential's quench, last relaxed in r²SCAN+rVV10 by our DFT code.", "cubic_cell_side_angstrom": 11.113, "positions_angstrom": {"Al": [[4.16, 9.67, 9.6], [2.43, 0.18, 11.01], [9.59, 5.54, 2.31], [3.72, 4.52, 8.33], [8.9, 5.62, 5.71], [6.95, 6.7, 0.91], [5.41, 9.37, 7.01], [7.88, 1.66, 3.39], [9.82, 0.85, 7.88]], "B": [[6.19, 3.05, 9.01], [8.99, 8.63, 1.25], [1.04, 10.97, 2.23], [3.21, 3.86, 1.61], [5.58, 5.31, 9.8], [10.13, 3.07, 3.5], [3.33, 0.18, 6.34], [3.71, 9.18, 3.41], [3.24, 0.37, 3.26]], "Ge": [[1.32, 10.15, 8.11], [7.98, 0.11, 6.02], [6.88, 4.73, 3.49], [10.7, 5.17, 10.48], [4.88, 9.23, 0.95], [1.09, 6.78, 7.84], [0.34, 6.68, 4.67]], "O": [[7.3, 3.56, 8.48], [5.42, 5.69, 3.7], [9.19, 4.76, 9.72], [5.7, 10.22, 8.66], [2.37, 3.64, 2.66], [4.53, 3.5, 1.78], [6.33, 9.99, 1.53], [8.55, 7.29, 6.06], [4.39, 1.09, 2.97], [7.73, 5.65, 2.19], [2.37, 3.9, 5.36], [6.61, 2.99, 3.03], [9.67, 0.28, 6.23], [3.23, 1.49, 5.94], [8.93, 9.98, 1.06], [0.39, 3.65, 10.75], [2.46, 10.38, 9.45], [11.05, 11.02, 8.62], [4.77, 6.02, 8.88], [6.89, 7.88, 4.09], [8.21, 7.78, 0.55], [4.13, 10.7, 0.03], [9.83, 8.19, 2.28], [7.85, 0.45, 7.89], [3.79, 8.65, 8.19], [7.14, 9.57, 6.16], [7.73, 1.03, 1.82], [0.32, 6.23, 6.36], [2.34, 3.86, 9.02], [5.84, 1.74, 9.08], [2.03, 0.71, 2.78], [4.53, 10.69, 6.37], [9.62, 3.84, 2.5], [9.02, 9.4, 4.41], [0.56, 6.17, 9.35], [3.53, 9.11, 2.06], [6.36, 5.74, 10.72], [2.34, 1.86, 10.81], [7.72, 4.62, 4.94], [2.85, 6.26, 7.54], [4.67, 3.17, 4.51], [2.82, 4.34, 0.41], [0.2, 3.42, 4.13], [3.38, 10.34, 4.02], [0.88, 8.48, 7.84], [9.9, 6.01, 4.12], [11.11, 10.54, 3.03], [2.13, 10.7, 6.68], [5.64, 7.48, 1.84], [1.19, 10.64, 0.94], [7.11, 0.87, 4.78], [5.23, 3.96, 9.54], [4.82, 8.35, 10.58], [10.43, 5.97, 0.86], [7.38, 0.1, 10.46], [1.51, 5.79, 3.78], [5.39, 7.58, 6.76], [9.71, 2.46, 8.42], [9.45, 2.01, 3.95], [9.27, 4.7, 7.1], [4.38, 3.71, 7.01], [0.39, 8.37, 4.32], [4.28, 8.13, 4.09]], "Si": [[4.23, 7.18, 7.79], [1.6, 4.15, 3.97], [1.96, 3.37, 10.5], [5.53, 7.29, 3.47], [6.69, 0.36, 9.05], [7.93, 8.44, 5.18], [4.96, 2.59, 3.05], [7.57, 10.86, 0.93], [10.37, 9.19, 3.48], [3.66, 3.02, 5.76], [8.92, 3.85, 8.39]]}}, "density": {"method": "The volume that VASP's r²SCAN+rVV10 gave after the learned potential's quench.", "known_error": "It was 4% from the measured density (root mean square) in 45 oxide glasses and dense films.", "g_per_cm3": 2.62}, "thermal_conductivity": {"method": "Calculated by the harmonic theory of Allen and Feldman, in r²SCAN+rVV10 without spin, by our plane-wave PAW DFT code. That relaxed the cell's atoms again at its volume, to 0.003 eV/Å, and found its force constants by perturbation theory, at 500 eV and Γ. They were interpolated to 4×4×4 wavevectors, with the long-ranged forces of the Born charges. A mode's diffusivity sums its couplings to the others by the heat flux, and we gave that sum's delta function a Gaussian's standard deviation of 1.5 meV, which is four spacings of the lower half of the modes. The modes have Bose–Einstein statistics, and the structure is frozen at every temperature. Anharmonicity, the long free paths of sound waves, any electrons' heat and a film's interfaces are left out.", "known_error": "It usually reads low, and it failed its check on films. For about 55 bulk oxide glasses at room temperature, it gave a median 0.8 of the measured value, and 0.65 to 1.1 for eight in ten. About a quarter of those were measured as diffusivities, which we multiplied by our own heat capacities. For 19 oxide and nitride films the median was 0.8 too, but that range was 0.5 to 1.6, and it predicted the changes between one laboratory's films no better than assuming none. In–Zn and In–Ga–Zn oxides read 0.45 to 0.75, and no oxide of Hf or Zr could be checked. Other temperatures are nearly unchecked, and the cold values can be much lower still, as Si₃N₄'s was at 100 K.", "at_300_k_w_per_m_k": 0.718, "along_x_y_and_z_at_300_k_w_per_m_k": [0.648, 0.795, 0.711], "by_temperature_w_per_m_k": {"100 K": 0.385, "150 K": 0.515, "200 K": 0.604, "250 K": 0.669, "300 K": 0.718, "400 K": 0.785, "500 K": 0.827, "600 K": 0.855}}, "dielectric_response": {"method": "Perturbation theory in r²SCAN+rVV10 by our DFT code, on a shifted 2×2×2 mesh, with the ions' part from the harmonic modes at Γ. One soft mode can dominate that part in a cell.", "known_error": "These weren't themselves checked against measurements. In 356 oxide cells both constants were a median 2% above those of a method in VASP, whose static constant erred by about 25% against measured oxides. That one was 1.6 to 1.8 times too high for five of nine films with much La or Zr, and only 0.4 to 0.6 of the four highest measured constants, those of Nb₂O₅, SrTa₂O₆, LaLuO₃ and a bismuth borate.", "electronic_dielectric_constant": 2.37, "static_dielectric_constant": 5.26, "mean_born_charges_e": {"Al": 2.72, "B": 2.25, "Ge": 3.26, "O": -1.64, "Si": 3.25}}, "notes_on_the_results": {"remarks": ["One melt gave no relaxation. The run was lost.", "One melt gave no relaxation. The relaxation stalled."]}, "run_times": ["r²SCAN+rVV10 relaxation, perturbation theory with a field and Allen–Feldman sums in our DFT code (99 atoms): 509 s on 16 vCPUs (AMD EPYC)."]}